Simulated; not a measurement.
{"formula": "TaNbFe", "space_group": "Ima2", "property": "orbital make-up of the electronic states", "method": {"name": "r²SCAN, with Löwdin's projections of the states", "program": "our DFT code", "known_error": "In our tests on 61 crystals, our DFT code and VASP agreed within 0.05 eV on a centre and 1 point on a share nine times in ten, but another choice of orbitals often changes a share by 10 to 60% of itself, and typically moves a centre by 0.1 eV, or by 0.3 for an early metal's d and 0.7 for a metal's p."}, "notes": ["Our DFT code projects the states on free atoms' orbitals, made orthogonal by Löwdin's method, and our own script averages over energy, so counts and shares are approximate.", "A shell's centre is the mean energy of the middle 80% of its filled states, over all its element's atoms, and its marks are the means around their 10% and 90% points. Its count includes its share of the bonds, so a formally empty shell has one too.", "Energies are from the Fermi level, and states are counted down to −12 eV, or −17 for Ta 5d and Nb 4d. A shell may have gaps between its marks, so its centre is a mean and needn't be a level. Weight in a distant band can pull a mark far out, and the centre too.", "Densities of states are of both spins, and are converged to about 5%, except beside narrow peaks and in dips. Those at the Fermi level are averaged over about 0.1 eV, so beside a steep edge they take in its tail.", "The rest of the states lies in shells that aren't named, such as most elements' outer s, or in no orbital, as between the atoms. Most metals' empty p shells aren't projected on, so their neighbours' counts and shares take in part of that weight.", "These states are calculated without spin–orbit coupling, which would split Ta 5d.", "The remaining notes are on the crystal's structure and ground state.", "r²SCAN puts the magnetic metals Cr, Fe and Co too low in energy beside many of their compounds, so one that has been made can seem unstable, most of all where that element is among its competing phases.", "r²SCAN can give a metal moments that are too large, or that the real one lacks, and can choose the wrong order."], "values": {"filled_shells": {"Ta 5d": {"electrons_per_atom": 4.0, "centre_eV": -2.0, "lower_mark_eV": -4.1, "upper_mark_eV": -0.4}, "Nb 4d": {"electrons_per_atom": 4.3, "centre_eV": -2.01, "lower_mark_eV": -4.2, "upper_mark_eV": -0.4}, "Fe 3d": {"electrons_per_atom": 6.8, "centre_eV": -2.39, "lower_mark_eV": -4.0, "upper_mark_eV": -0.7}}, "states_at_the_fermi_level_per_eV_per_atom": 0.81, "mean_states_per_eV_per_atom_in_ranges_from_the_fermi_level": {"−1.5 to 0 eV": 1.28, "−0.3 to 0 eV": 1.05, "0 to 0.3 eV": 0.73, "0 to 1.5 eV": 0.91}, "shares_at_the_fermi_level_percent": {"Nb 4d": 32, "Ta 5d": 30, "Fe 3d": 24, "the rest": 14}, "states_at_the_fermi_level_per_eV_per_atom_of_its_element": {"Ta 5d": 0.72, "Nb 4d": 0.78, "Fe 3d": 0.58}}, "structure": {"cell": {"a": 4.959, "b": 6.185, "c": 6.185}, "sites": [["Ta", "4b", 0.25, 0.1594, 0], ["Nb", "4b", 0.25, 0.6608, 0.1798], ["Fe", "4a", 0, 0, 0.3401]], "relaxed_in": "r²SCAN", "starting_structure": "a calculated one from the Alexandria database"}, "ground_state": {"method": "r²SCAN", "program": "our DFT code", "energy_above_hull_meV_per_atom": 88, "magnetic_order": "antiferromagnetic"}, "notes_on_the_results": {"notes": ["Within 1.5 eV of the Fermi level the density of states, per eV and atom and averaged over about 0.1 eV, is highest (1.52) at −0.70 eV. Within 1.5 eV of the Fermi level it is lowest (0.55) at +0.45 eV."]}, "run_times": {"this_property": ["Our DFT code, r²SCAN single point with density of states (12 atoms, 252 k-points, 1,573-point k-mesh for the density of states, spin-polarised): 87 s on 16 vCPUs (AMD EPYC)."]}}